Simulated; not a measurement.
{"formula": "Mg2Zn3", "space_group": "Cmce", "property": "plasma frequency and Fermi velocity", "method": {"name": "r²SCAN", "program": "The DFT code and BoltzTraP2 26.3.1", "known_error": "In our tests on 28 metals, its plasma frequencies missed the measured ones by 13% in the median and were mostly too high, most of all in the magnets Fe and FeSn, at 1.7 and 2.6 times the measured."}, "notes": ["BoltzTraP2 interpolated the bands from 10328 irreducible k-points. The sums over the Fermi surface are at 300 K, without spin–orbit coupling. The plasma frequency is Drude's, unscreened. All electrons are taken to have one mean free path λ, which isn't calculated. Correlations that make electrons heavier are left out."], "values": {"plasma_frequency_eV": 5.23, "rms_fermi_velocity_1e5_m_per_s": 8.93, "resistivity_times_mean_free_path_1e-16_ohm_m2": 18.2, "lowest_plasma_frequency_eV": 4.19, "highest_plasma_frequency_eV": 6.11, "resistivity_times_mean_free_path_along_best_axis_1e-16_ohm_m2": 14.3, "resistivity_times_mean_free_path_along_worst_axis_1e-16_ohm_m2": 25.0}, "structure": {"cell": {"a": 5.112, "b": 9.22, "c": 7.436}, "sites": [["Mg", "8f", 0, 0.1489, 0.4024], ["Zn", "4a", 0, 0, 0], ["Zn", "8e", 0.25, 0.39, 0.25]], "relaxed_in": "r²SCAN", "starting_structure": "a calculated one from the Alexandria database"}, "ground_state": {"method": "r²SCAN", "program": "dft", "energy_above_hull_meV_per_atom": 49, "magnetic_order": "none"}, "notes_on_the_results": {"notes": ["The plasma frequency is 6.11 eV along a, 5.21 along b and 4.19 along c, with a root mean square of 5.23. On their own k-mesh, these sums have 0.23 states per eV and atom at the Fermi level.", "The resistivity times λ is 14.3 × 10⁻¹⁶ Ω m² along a, 18.4 along b and 25.0 along c, with a harmonic mean of 18.2."]}, "run_times": {"this_property": ["r²SCAN single point with band energies, 15 runs (10 atoms, 320 k-points): from 10 s (bands at 90 k-points) to 42 s (bands at 2,582 k-points) on 16 vCPUs (AMD EPYC), summing to 5.8 min.", "BoltzTraP2, band interpolation and Boltzmann transport, 4 runs (10 atoms, 6 bands): from 14 s (535 irreducible k-points) to 33 s (1,462 irreducible k-points) on 4 vCPUs (AMD EPYC), summing to 90 s.", "BoltzTraP2, band interpolation and Boltzmann transport, 2 runs (10 atoms, 6 bands): 62 s (3,752 irreducible k-points) and 6.4 min (10,328 irreducible k-points) on 32 vCPUs (AMD EPYC).", "Together these used 5.6 vCPU-hours."]}}